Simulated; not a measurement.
{"formula": "TiZnSn", "space_group": "Amm2", "property": "plasma frequency and Fermi velocity", "method": {"name": "r²SCAN", "program": "The DFT code and BoltzTraP2 26.3.1", "known_error": "In our tests on 28 metals, its plasma frequencies missed the measured ones by 13% in the median and were mostly too high, most of all in the magnets Fe and FeSn, at 1.7 and 2.6 times the measured."}, "notes": ["BoltzTraP2 interpolated the bands from 840 irreducible k-points. The sums over the Fermi surface are at 300 K, without spin–orbit coupling. The plasma frequency is Drude's, unscreened. All electrons are taken to have one mean free path λ, which isn't calculated. Correlations that make electrons heavier are left out."], "values": {"plasma_frequency_eV": 3.7, "rms_fermi_velocity_1e5_m_per_s": 4.63, "resistivity_times_mean_free_path_1e-16_ohm_m2": 17.9, "lowest_plasma_frequency_eV": 3.25, "highest_plasma_frequency_eV": 4.09, "resistivity_times_mean_free_path_along_best_axis_1e-16_ohm_m2": 14.9, "resistivity_times_mean_free_path_along_worst_axis_1e-16_ohm_m2": 20.8}, "structure": {"cell": {"a": 4.182, "b": 3.987, "c": 12.724}, "sites": [["Ti", "2a", 0, 0, 0], ["Ti", "2a", 0, 0, 0.31], ["Zn", "2b", 0.5, 0, 0.1499], ["Zn", "2b", 0.5, 0, 0.4907], ["Sn", "2a", 0, 0, 0.6496], ["Sn", "2b", 0.5, 0, 0.8438]], "relaxed_in": "r²SCAN", "starting_structure": "a calculated one from the Alexandria database"}, "ground_state": {"method": "r²SCAN", "program": "dft", "energy_above_hull_meV_per_atom": 62, "magnetic_order": "none"}, "notes_on_the_results": {"notes": ["The plasma frequency is 4.09 eV along b, 3.72 along c and 3.25 along a, with a root mean square of 3.70. On their own k-mesh, these sums have 0.43 states per eV and atom at the Fermi level.", "The resistivity times λ is 14.9 × 10⁻¹⁶ Ω m² along b, 19.0 along c and 20.8 along a, with a harmonic mean of 17.9."]}, "run_times": {"this_property": ["r²SCAN single point with band energies (6 atoms, 400 k-points, bands at 132 k-points): 46 s on 4 vCPUs (Intel Xeon).", "r²SCAN single point with band energies, 4 runs (6 atoms, 400 k-points): from 14 s (bands at 320 k-points) to 30 s (bands at 840 k-points) on 16 vCPUs (Intel Xeon), summing to 91 s.", "BoltzTraP2, band interpolation and Boltzmann transport, 3 runs (6 atoms, 4 bands): from 6 s (840 irreducible k-points) to 8 s (316 irreducible k-points) on 4 vCPUs (Intel Xeon), summing to 21 s.", "Together these used 29 vCPU-minutes."]}}